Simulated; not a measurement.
{"formula": "La3Mg2Pd2Si4", "space_group": "Immm", "property": "plasma frequency and Fermi velocity", "method": {"name": "r²SCAN", "program": "The DFT code and BoltzTraP2 26.3.1", "known_error": "In our tests on 28 metals, its plasma frequencies missed the measured ones by 13% in the median and were mostly too high, most of all in the magnets Fe and FeSn, at 1.7 and 2.6 times the measured."}, "notes": ["BoltzTraP2 interpolated the bands from 1056 irreducible k-points. The sums over the Fermi surface are at 300 K, without spin–orbit coupling. The plasma frequency is Drude's, unscreened. All electrons are taken to have one mean free path λ, which isn't calculated. Correlations that make electrons heavier are left out."], "values": {"plasma_frequency_eV": 2.45, "rms_fermi_velocity_1e5_m_per_s": 3.48, "resistivity_times_mean_free_path_1e-16_ohm_m2": 31.3, "lowest_plasma_frequency_eV": 1.9, "highest_plasma_frequency_eV": 2.92, "resistivity_times_mean_free_path_along_best_axis_1e-16_ohm_m2": 25.9, "resistivity_times_mean_free_path_along_worst_axis_1e-16_ohm_m2": 50.4}, "structure": {"cell": {"a": 4.304, "b": 4.309, "c": 26.188}, "sites": [["La", "2a", 0, 0, 0], ["La", "4j", 0.5, 0, 0.3611], ["Mg", "4i", 0, 0, 0.2497], ["Pd", "4j", 0.5, 0, 0.0909], ["Si", "4i", 0, 0, 0.4541], ["Si", "4j", 0.5, 0, 0.1848]], "relaxed_in": "r²SCAN", "starting_structure": "a calculated one from the Open Quantum Materials Database"}, "ground_state": {"method": "r²SCAN", "program": "dft", "energy_above_hull_meV_per_atom": 18, "magnetic_order": "none"}, "notes_on_the_results": {"notes": ["The plasma frequency is 2.92 eV along b, 2.43 along a and 1.90 along c, with a root mean square of 2.45. On their own k-mesh, these sums have 0.42 states per eV and atom at the Fermi level.", "The resistivity times λ is 25.9 × 10⁻¹⁶ Ω m² along b, 26.8 along a and 50.4 along c, with a harmonic mean of 31.3."]}, "run_times": {"this_property": ["r²SCAN single point with band energies, 7 runs (11 atoms, 200 k-points): from 12 s (bands at 75 k-points) to 35 s (bands at 1,056 k-points) on 16 vCPUs (AMD EPYC), summing to 2.5 min.", "BoltzTraP2, band interpolation and Boltzmann transport, 4 runs (11 atoms, 9 bands): from 3 s (75 irreducible k-points) to 7 s (1,056 irreducible k-points) on 4 vCPUs (Intel Xeon), summing to 18 s.", "Together these used 41 vCPU-minutes."]}}